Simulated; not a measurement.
{"formula": "CsV3O8", "space_group": "P2_1/m", "property": "relaxed structure and formation energy", "method": {"name": "r²SCAN", "program": "dft", "known_error": "On oxides and halides in our tests, it missed measured formation enthalpies by 0.07 eV per atom and volumes by 1% on average. Its competing phases and elements may have used any of our builds. Put on one zero, their energies agreed within 0.13 meV per atom in nine of ten, but about one magnetic run in fifty ended in another state."}, "notes": ["A learned potential took the relaxation's first steps, and DFT finished it. No distortion of lower symmetry was looked for, except any that an order of spins or orbitals brings, so the crystal may be unstable against one.", "The hull is built from a list of measured and predicted phases of these elements, in the same method. Most of those were relaxed by a learned potential and then loosely by DFT, which in a few left the potential's cell as it was.", "In our tests the cohesive energies of 22 transition metals missed by 0.4 eV per atom on average, and a compound carries its elements' errors in proportion.", "A label such as V1 counts that element's sites, in the structure's order.", "The formation energy is relative to bcc Cs, bcc V and O₂ molecules.", "In our tests on thirteen oxides of pentavalent V, the gap in r²SCAN was from 13% narrower than the measured one to 30% wider, and more often wider."], "structure": {"cell": {"a": 5.033, "b": 8.519, "c": 8.298, "beta": 96.35}, "sites": [["Cs", "2e", 0.0645, 0.25, 0.4463], ["V", "2e", 0.0816, 0.25, 0.9371], ["V", "4f", 0.4331, 0.5566, 0.1719], ["O", "2e", 0.4288, 0.25, 0.7631], ["O", "2e", 0.8938, 0.25, 0.0784], ["O", "4f", 0.1079, 0.6024, 0.2084], ["O", "4f", 0.3223, 0.0892, 0.9967], ["O", "4f", 0.4454, 0.5562, 0.685]], "relaxed_in": "r²SCAN", "before_relaxation": {"source": "a calculated one from the Materials Project", "space_group": "P2_1/m", "cell": {"a": 5.029, "b": 8.539, "c": 8.292, "beta": 96.76}, "sites": [["Cs", "2e", 0.0703, 0.25, 0.4439], ["V", "2e", 0.0795, 0.25, 0.9349], ["V", "4f", 0.4358, 0.5564, 0.1718], ["O", "2e", 0.4243, 0.25, 0.7636], ["O", "2e", 0.8882, 0.25, 0.0771], ["O", "4f", 0.1096, 0.6024, 0.2107], ["O", "4f", 0.3218, 0.0891, 0.9974], ["O", "4f", 0.4373, 0.5565, 0.6829]]}}, "values": {"formation_energy_eV_per_atom": -2.54, "energy_above_hull_meV_per_atom": 0, "cohesive_energy_eV_per_atom": 5.66, "band_gap_eV": 2.3, "gap_is_direct": false, "least_direct_gap_eV": 2.46, "density_g_per_cm3": 3.89, "volume_Å3_per_atom": 14.73, "magnetic_order": "none", "dimensions_of_bonding": 3, "is_polar": false, "nearest_neighbours_Å": {"V–O": 1.59, "Cs–O": 3.03}, "neighbours": {"Cs": "12 O at 3.03 to 3.68 Å [3 more O at 4.31 to 4.36 Å]", "V1": "6 O (1 at 1.59, 4 at 1.86 to 1.92 and 1 at 2.39 Å) [VO₆ octahedron, uneven bonds, angles 70 to 103°]", "V2": "5 O at 1.60 to 1.98 Å [distorted VO₅ square pyramid]", "O1": "3 V (2 at 1.85 and 1 at 2.39 Å, the nearest two 126° apart) and 1 Cs at 3.03 Å", "O2": "1 V at 1.59 Å and 1 Cs at 3.08 Å", "O3": "2 V at 1.74 and 1.92 Å (117° apart) and 2 Cs at 3.33 and 3.61 Å", "O4": "3 V (1 at 1.86, 1 at 1.95 and 1 at 1.98 Å)", "O5": "1 V at 1.60 Å and 3 Cs (1 at 3.14, 1 at 3.25 and 1 at 3.68 Å)"}, "shortest_distances_of_other_pairs_Å": {"V–V": 3.12}, "lowest_mixture_of_other_formulas": [{"formula": "Cs3V5O14", "space_group": "P31m", "share_of_atoms": 0.611, "formation_energy_eV_per_atom": -2.556, "structure_is_by_analogy": true}, {"formula": "V2O5", "space_group": "P4/n", "share_of_atoms": 0.389, "formation_energy_eV_per_atom": -2.478, "structure_is_from": "our own calculations"}], "energy_above_that_mixture_meV_per_atom": -14}, "notes_on_the_results": {"notes": ["Through its 6 O, V1 shares edges with 2 V, and corners with 4 V (V–O–V 117 to 143°). Through its 5 O, V2 shares edges with 2 V, and corners with 3 V (V–O–V 117 to 143°). That count leaves out Cs.", "The V₂O₅ in the mixture lies 12 meV per atom below a measured form, which is in space group Pmmn (COD 2020756).", "Learned potentials relaxed some other structures of this formula and put them higher, and DFT didn't calculate them, so one may still be lower. The nearest are in space groups P-3m1 and Pm, and are estimated to lie about 50 and 90 meV per atom higher.", "The relaxed crystal is itself among the listed phases, one from the Materials Project, and the Materials Project or the COD lists a sample in its space group.", "No moments survive from a start with parallel spins.", "The band gap is indirect, from Γ to the zone-boundary point k = (0.5, 0, 0). The least direct gap lies at a point near k = (0.37, 0, −0.53). Here k is in the reciprocal axes of the conventional cell."]}, "run_times": {"relaxation_and_ground_state": ["The learned potential PET-OMat, first guess at the structure, which DFT may not use (24 atoms): 13 s on 4 vCPUs (Intel Xeon).", "r²SCAN single point (24 atoms, 36 k-points, spin-polarised): 8 s on 16 vCPUs (AMD EPYC).", "r²SCAN single point (24 atoms, 120 k-points): 33 s on 4 vCPUs (Intel Xeon 6975P-C).", "r²SCAN relaxation (24 atoms, 36 k-points, 8 steps): 31 s on 4 vCPUs (Intel Xeon 6975P-C).", "r²SCAN single point with band energies, 2 runs (24 atoms, 36 k-points): 17 s (bands at 27 k-points) and 47 s (bands at 73 k-points) on 4 vCPUs (Intel Xeon).", "Together these used 12 vCPU-minutes."]}}